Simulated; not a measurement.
{"formula": "PdCuGa", "space_group": "C2/m", "property": "Bader charges", "method": {"name": "r²SCAN, with Bader's analysis of the density", "program": "our DFT code", "known_error": "In our tests on over 100 crystals, our DFT code's and VASP's mean charges of an element differed by 0.01 e in the median, and by about 0.3 e at most, in perchlorates, where our DFT code's match a calculation with all the electrons."}, "notes": ["A Bader charge is not an oxidation state: in a salt it's usually smaller, and in an alloy it also counts how the atoms share the space.", "Our own script averages the atoms' charges, and gives any maximum of the density on a bond between two like atoms of a non-metal or metalloid to those atoms.", "Electrons between the atoms, as in an electride, count as an atom's unless the density has a maximum there."], "caution": "The crystal's structure or ground state is in some doubt; see the notes after the results.", "values": {"mean_charges_e": {"Pd": -0.52, "Cu": 0.06, "Ga": 0.46}, "mean_basin_volumes_Å3": {"Pd": 16.5, "Cu": 12.0, "Ga": 12.3}}, "structure": {"cell": {"a": 8.641, "b": 4.279, "c": 5.121, "beta": 120.38}, "sites": [["Pd", "4i", 0.1748, 0, 0.2657], ["Cu", "4i", 0.5121, 0, 0.7613], ["Ga", "4i", 0.1686, 0, 0.7597]], "relaxed_in": "r²SCAN", "starting_structure": "a calculated one from the Alexandria database"}, "ground_state": {"method": "r²SCAN", "program": "our DFT code", "energy_above_hull_meV_per_atom": 87, "magnetic_order": "none"}, "notes_on_the_results": {"notes": ["The remaining notes are on the crystal's structure and ground state.", "The crystal's relaxation moved far from the starting structure."]}, "run_times": {"this_property": ["Our DFT code, r²SCAN single point with Bader charges (6 atoms, 1,152 k-points): 41 s on 4 vCPUs (Intel Xeon)."]}}